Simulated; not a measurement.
{"formula": "K2LiAlF6", "space_group": "R-3m", "property": "spin–orbit splittings at the band edges", "method": {"name": "r²SCAN with spin–orbit coupling", "program": "dft", "known_error": "In our tests on 11 semiconductors with no atom heavier than tellurium, r²SCAN's split-off energies were typically 5% under the measured ones (in Carrier and Wei, arXiv:cond-mat/0403409), while its gaps are usually too narrow, and its spin splittings have had only one test against measurement (Sakano et al., arXiv:1205.3005)."}, "notes": ["The bands, and so the gap, were made self-consistent with spin–orbit coupling, with no atom moved.", "The crystal has an inversion, which with time reversal keeps every level twofold, so no band's spins are split.", "The remaining notes are on the crystal's structure and ground state.", "The gap of a halide in r²SCAN is typically 25 to 35% too narrow, by our tests."], "values": {"r²SCAN_gap_without_the_coupling_eV": 8.6, "r²SCAN_gap_with_the_coupling_eV": 8.6, "valence_top_at": "Γ", "conduction_bottom_at": "Γ", "valence_spin_splitting_meV": 0, "valence_spin_splitting_coefficient_α_eV_Å": 0, "conduction_spin_splitting_meV": 0, "conduction_spin_splitting_coefficient_α_eV_Å": 0}, "structure": {"cell": {"a": 5.588, "c": 27.417}, "sites": [["K", "6c", 0, 0, 0.1276], ["K", "6c", 0, 0, 0.2814], ["Li", "6c", 0, 0, 0.4033], ["Al", "3a", 0, 0, 0], ["Al", "3b", 0, 0, 0.5], ["F", "18h", 0.1493, 0.8507, 0.4606], ["F", "18h", 0.1542, 0.8458, 0.0379]], "relaxed_in": "r²SCAN", "starting_structure": "a measured one from the Crystallography Open Database"}, "ground_state": {"method": "r²SCAN", "program": "dft", "energy_above_hull_meV_per_atom": 5, "magnetic_order": "none"}, "notes_on_the_results": {"notes": ["Without the coupling, neither edge is a threefold level that lies clear of the other bands, so no split-off energy is given.", "The remaining notes are on the crystal's structure and ground state.", "The crystal lies 5 meV per atom above another structure of this formula, a measured one (COD 6000427) in space group Fm-3m."]}, "run_times": {"this_property": ["r²SCAN+SOC single point with band energies (20 atoms, 32 k-points, with a search for the band edges over many further k-points): 13 s on 16 vCPUs (AMD EPYC)."]}}